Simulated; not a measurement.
{"series": "Competing phases: rutile TiO₂ with n times 1 Ce for Ti, with its cations in a quasi-random order, stress-free", "what_changes": "the share", "about": "These values are gathered from the members' own records, and the series may have further members that aren't given here. A pair of members is compared in the methods that have both. The methods disagree on it if two put it in opposite orders, each by more than any stated margin, and it's otherwise too close to tell if one is within that margin. Signs are counted likewise. A percentage is null where the mean size is within the margin. Agreement between methods doesn't show that they're right.", "quantities": [{"quantity": "the anatase phase's energy over the rutile one's, in meV per formula unit", "methods_and_checks": [{"for": ["n = 0"], "about": "DFT in VASP at 0 K, in small ordered cells, from structures that the learned potential PET-MAD proposed. Each functional has its own relaxations, but for HSE06, which is on the r²SCAN+rVV10 structures. Of the checks against measurements that bear on such cells, r²SCAN+rVV10 passed none and missed 1, as the members' records say. Every method here puts undoped anatase, brookite and α-PbO₂-type TiO₂ below rutile, though all three are measured to lie above it."}, {"for": ["n = 1 in 16 formula units, Ti₁₅CeO₃₂", "n = 1 in 8 formula units, Ti₇CeO₁₆", "n = 2 in 8 formula units, Ti₆Ce₂O₁₆", "n = 3 in 8 formula units, Ti₅Ce₃O₁₆", "n = 4 in 8 formula units, Ti₄Ce₄O₁₆"], "about": "DFT in VASP at 0 K, in small ordered cells, from structures that the learned potential PET-MAD proposed. Each functional has its own relaxations, but for HSE06, which is on the r²SCAN+rVV10 structures. Of the checks against measurements that bear on such cells, r²SCAN+rVV10 passed none and missed 1, as the members' records say. A doped cell is one arrangement in one shape of cell, either of which can decide the sign of a change. Every method here puts undoped anatase, brookite and α-PbO₂-type TiO₂ below rutile, though all three are measured to lie above it."}], "members": [{"member": "n = 0", "r²SCAN+rVV10": -4.3, "PBEsol": -62.8, "LDA": -34.6, "HSE06": -91.3}, {"member": "n = 1 in 16 formula units, Ti₁₅CeO₃₂", "r²SCAN+rVV10": 10.8, "PBEsol": -51.7, "LDA": -21.1, "HSE06": -83.8}, {"member": "n = 1 in 8 formula units, Ti₇CeO₁₆", "r²SCAN+rVV10": -3.2, "PBEsol": -58.7, "LDA": -30.8, "HSE06": -96.0}, {"member": "n = 2 in 8 formula units, Ti₆Ce₂O₁₆", "note": "As the cell repeats, its added Ce atoms form endless rows of sites under 4.7 Å apart. The rutile cell is partly rebuilt, since its framework has 1 bond that the ideal phase lacks. The anatase cell is partly rebuilt, since its framework has 2 bonds that the ideal phase lacks.", "r²SCAN+rVV10": -110.3, "PBEsol": -140.0, "LDA": -116.2, "HSE06": -191.2}, {"member": "n = 3 in 8 formula units, Ti₅Ce₃O₁₆", "note": "As the cell repeats, its added Ce atoms form endless rows of sites under 4.7 Å apart. From some starts the learned potential relaxed the anatase cell into another structure, which it put about 71 meV per formula unit lower, so that cell is probably only metastable. The anatase cell is partly rebuilt, since its framework has 7 bonds that the ideal phase lacks. The anatase cell is at the edge of what counts as that phase, since in r²SCAN+rVV10 and PBEsol its bonds or its shape have changed by more than the search itself allowed.", "r²SCAN+rVV10": -187.6, "PBEsol": -169.6, "HSE06": -156.4}, {"member": "n = 4 in 8 formula units, Ti₄Ce₄O₁₆", "note": "As the cell repeats, its added Ce atoms form an endless network of sites under 4.7 Å apart. The rutile cell is partly rebuilt, since its framework has 4 bonds that the ideal phase lacks. The anatase cell may be better seen as another phase, since in r²SCAN+rVV10 2 of its Ti's octahedra have twisted into trigonal prisms. The anatase cell is partly rebuilt, since its framework has 4 bonds that the ideal phase lacks. The anatase cell is at the edge of what counts as that phase, since in r²SCAN+rVV10, PBEsol and the LDA its bonds or its shape have changed by more than the search itself allowed.", "r²SCAN+rVV10": -133.4, "PBEsol": -141.6, "LDA": -137.9, "HSE06": -173.8}], "agreement": {"margin": 1.5, "all methods": {"on_each_member's_sign": {"agree": 5, "disagree": 1}, "on_each_pair's_order": {"agree": 11, "disagree": 4}}, "PBEsol against r²SCAN+rVV10": {"on_each_member's_sign": {"agree": 5, "disagree": 1}, "on_each_pair's_order": {"agree": 14, "disagree": 0, "too_close_to_tell": 1}, "mean_difference": -32.7, "mean_absolute_difference_as_percent_of_the_mean_size": 51.7, "mean_absolute_difference_in_changes_between_members_as_percent_of_their_mean_size": 38.9}, "HSE06 against r²SCAN+rVV10": {"on_each_member's_sign": {"agree": 5, "disagree": 1}, "on_each_pair's_order": {"agree": 11, "disagree": 3, "too_close_to_tell": 1}, "mean_difference": -60.8, "mean_absolute_difference_as_percent_of_the_mean_size": 95.0, "mean_absolute_difference_in_changes_between_members_as_percent_of_their_mean_size": 53.2}, "LDA against r²SCAN+rVV10": {"on_each_member's_sign": {"agree": 4, "disagree": 1}, "on_each_pair's_order": {"agree": 9, "disagree": 0, "too_close_to_tell": 1}, "mean_difference": -20.0, "mean_absolute_difference_as_percent_of_the_mean_size": 38.2, "mean_absolute_difference_in_changes_between_members_as_percent_of_their_mean_size": 20.0}}}, {"quantity": "the brookite phase's energy over the rutile one's, in meV per formula unit", "methods_and_checks": [{"for": ["n = 0"], "about": "DFT in VASP at 0 K, in small ordered cells, from structures that the learned potential PET-MAD proposed. Each functional has its own relaxations, but for HSE06, which is on the r²SCAN+rVV10 structures. Of the checks against measurements that bear on such cells, r²SCAN+rVV10 passed none and missed 1, as the members' records say. Every method here puts undoped anatase, brookite and α-PbO₂-type TiO₂ below rutile, though all three are measured to lie above it."}, {"for": ["n = 1 in 16 formula units, Ti₁₅CeO₃₂", "n = 1 in 8 formula units, Ti₇CeO₁₆", "n = 2 in 8 formula units, Ti₆Ce₂O₁₆", "n = 3 in 8 formula units, Ti₅Ce₃O₁₆", "n = 4 in 8 formula units, Ti₄Ce₄O₁₆"], "about": "DFT in VASP at 0 K, in small ordered cells, from structures that the learned potential PET-MAD proposed. Each functional has its own relaxations, but for HSE06, which is on the r²SCAN+rVV10 structures. Of the checks against measurements that bear on such cells, r²SCAN+rVV10 passed none and missed 1, as the members' records say. A doped cell is one arrangement in one shape of cell, either of which can decide the sign of a change. Every method here puts undoped anatase, brookite and α-PbO₂-type TiO₂ below rutile, though all three are measured to lie above it."}], "members": [{"member": "n = 0", "r²SCAN+rVV10": -15.7, "PBEsol": -41.3, "LDA": -31.4, "HSE06": -40.8}, {"member": "n = 1 in 16 formula units, Ti₁₅CeO₃₂", "r²SCAN+rVV10": -27.2, "PBEsol": -51.6, "LDA": -43.3, "HSE06": -54.3}, {"member": "n = 1 in 8 formula units, Ti₇CeO₁₆", "r²SCAN+rVV10": -45.8, "PBEsol": -60.7, "LDA": -60.1, "HSE06": -67.6}, {"member": "n = 2 in 8 formula units, Ti₆Ce₂O₁₆", "note": "As the cell repeats, its added Ce atoms form endless rows of sites under 4.7 Å apart. The rutile cell is partly rebuilt, since its framework has 1 bond that the ideal phase lacks.", "r²SCAN+rVV10": -27.4, "PBEsol": -51.5, "LDA": -31.8, "HSE06": -73.7}, {"member": "n = 3 in 8 formula units, Ti₅Ce₃O₁₆", "note": "As the cell repeats, its added Ce atoms form endless rows of sites under 4.7 Å apart. The brookite cell is partly rebuilt, since its framework has 7 bonds that the ideal phase lacks. The brookite cell is at the edge of what counts as that phase, since in r²SCAN+rVV10, PBEsol and the LDA its bonds or its shape have changed by more than the search itself allowed.", "r²SCAN+rVV10": -206.7, "PBEsol": -181.4, "LDA": -226.3, "HSE06": -155.1}, {"member": "n = 4 in 8 formula units, Ti₄Ce₄O₁₆", "note": "As the cell repeats, its added Ce atoms form an endless network of sites under 4.7 Å apart. The rutile cell is partly rebuilt, since its framework has 4 bonds that the ideal phase lacks. The brookite cell is partly rebuilt, since its framework has 4 bonds that the ideal phase lacks.", "r²SCAN+rVV10": -93.5, "PBEsol": -99.9, "LDA": -100.0, "HSE06": -115.1}], "agreement": {"margin": 1.5, "all methods": {"on_each_member's_sign": {"agree": 6, "disagree": 0}, "on_each_pair's_order": {"agree": 12, "disagree": 2, "too_close_to_tell": 1}}, "PBEsol against r²SCAN+rVV10": {"on_each_member's_sign": {"agree": 6, "disagree": 0}, "on_each_pair's_order": {"agree": 14, "disagree": 0, "too_close_to_tell": 1}, "mean_difference": -11.7, "mean_absolute_difference_as_percent_of_the_mean_size": 29.0, "mean_absolute_difference_in_changes_between_members_as_percent_of_their_mean_size": 27.1}, "LDA against r²SCAN+rVV10": {"on_each_member's_sign": {"agree": 6, "disagree": 0}, "on_each_pair's_order": {"agree": 13, "disagree": 0, "too_close_to_tell": 2}, "mean_difference": -12.8, "mean_absolute_difference_as_percent_of_the_mean_size": 18.4, "mean_absolute_difference_in_changes_between_members_as_percent_of_their_mean_size": 9.1}, "HSE06 against r²SCAN+rVV10": {"on_each_member's_sign": {"agree": 6, "disagree": 0}, "on_each_pair's_order": {"agree": 13, "disagree": 1, "too_close_to_tell": 1}, "mean_difference": -15.0, "mean_absolute_difference_as_percent_of_the_mean_size": 46.5, "mean_absolute_difference_in_changes_between_members_as_percent_of_their_mean_size": 43.4}}}, {"quantity": "the α-PbO₂-type phase's energy over the rutile one's, in meV per formula unit", "methods_and_checks": [{"for": ["n = 0"], "about": "DFT in VASP at 0 K, in small ordered cells, from structures that the learned potential PET-MAD proposed. Each functional has its own relaxations, but for HSE06, which is on the r²SCAN+rVV10 structures. Of the checks against measurements that bear on such cells, r²SCAN+rVV10 passed none and missed 1, as the members' records say. Every method here puts undoped anatase, brookite and α-PbO₂-type TiO₂ below rutile, though all three are measured to lie above it."}, {"for": ["n = 1 in 16 formula units, Ti₁₅CeO₃₂", "n = 1 in 8 formula units, Ti₇CeO₁₆", "n = 2 in 8 formula units, Ti₆Ce₂O₁₆", "n = 3 in 8 formula units, Ti₅Ce₃O₁₆", "n = 4 in 8 formula units, Ti₄Ce₄O₁₆"], "about": "DFT in VASP at 0 K, in small ordered cells, from structures that the learned potential PET-MAD proposed. Each functional has its own relaxations, but for HSE06, which is on the r²SCAN+rVV10 structures. Of the checks against measurements that bear on such cells, r²SCAN+rVV10 passed none and missed 1, as the members' records say. A doped cell is one arrangement in one shape of cell, either of which can decide the sign of a change. Every method here puts undoped anatase, brookite and α-PbO₂-type TiO₂ below rutile, though all three are measured to lie above it."}], "members": [{"member": "n = 0", "r²SCAN+rVV10": -26.6, "PBEsol": -22.4, "LDA": -28.5, "HSE06": -6.2}, {"member": "n = 1 in 16 formula units, Ti₁₅CeO₃₂", "r²SCAN+rVV10": -50.2, "PBEsol": -42.0, "LDA": -50.8, "HSE06": -31.2}, {"member": "n = 1 in 8 formula units, Ti₇CeO₁₆", "note": "The α-PbO₂-type cell is partly rebuilt, since its framework has 2 bonds that the ideal phase lacks.", "r²SCAN+rVV10": -76.5, "PBEsol": -56.3, "LDA": -76.2, "HSE06": -48.0}, {"member": "n = 2 in 8 formula units, Ti₆Ce₂O₁₆", "note": "As the cell repeats, its added Ce atoms form endless rows of sites under 4.7 Å apart. The rutile cell is partly rebuilt, since its framework has 1 bond that the ideal phase lacks. The α-PbO₂-type cell is partly rebuilt, since its framework has 2 bonds that the ideal phase lacks.", "r²SCAN+rVV10": -122.6, "PBEsol": -101.7, "LDA": -113.4, "HSE06": -105.5}, {"member": "n = 3 in 8 formula units, Ti₅Ce₃O₁₆", "note": "As the cell repeats, its added Ce atoms form endless rows of sites under 4.7 Å apart. The α-PbO₂-type cell is partly rebuilt, since its framework has 5 bonds that the ideal phase lacks. The functionals end in different forms of the α-PbO₂-type cell, whose framework's bonds number 50 in r²SCAN+rVV10, 49 in PBEsol and 53 in the LDA. HSE06's energy for the α-PbO₂-type cell isn't for the form that r²SCAN+rVV10 kept, but for another of that functional's relaxed forms, which HSE06 puts 17 meV per formula unit lower. ", "r²SCAN+rVV10": -85.6, "PBEsol": -51.3, "LDA": -82.5, "HSE06": -45.5}, {"member": "n = 4 in 8 formula units, Ti₄Ce₄O₁₆", "note": "As the cell repeats, its added Ce atoms form an endless network of sites under 4.7 Å apart. The rutile cell is partly rebuilt, since its framework has 4 bonds that the ideal phase lacks. From one start PBEsol relaxed the α-PbO₂-type cell into another structure, 28 meV per formula unit lower. The α-PbO₂-type cell is partly rebuilt, since its framework has 6 bonds that the ideal phase lacks.", "r²SCAN+rVV10": -161.3, "PBEsol": -135.5, "LDA": -167.1, "HSE06": -129.3}], "agreement": {"margin": 1.5, "all methods": {"on_each_member's_sign": {"agree": 6, "disagree": 0}, "on_each_pair's_order": {"agree": 14, "disagree": 1}}, "PBEsol against r²SCAN+rVV10": {"on_each_member's_sign": {"agree": 6, "disagree": 0}, "on_each_pair's_order": {"agree": 14, "disagree": 1}, "mean_difference": 18.9, "mean_absolute_difference_as_percent_of_the_mean_size": 21.7, "mean_absolute_difference_in_changes_between_members_as_percent_of_their_mean_size": 22.7}, "LDA against r²SCAN+rVV10": {"on_each_member's_sign": {"agree": 6, "disagree": 0}, "on_each_pair's_order": {"agree": 15, "disagree": 0}, "mean_difference": 0.717, "mean_absolute_difference_as_percent_of_the_mean_size": 4.0, "mean_absolute_difference_in_changes_between_members_as_percent_of_their_mean_size": 10.1}, "HSE06 against r²SCAN+rVV10": {"on_each_member's_sign": {"agree": 6, "disagree": 0}, "on_each_pair's_order": {"agree": 14, "disagree": 1}, "mean_difference": 26.2, "mean_absolute_difference_as_percent_of_the_mean_size": 30.0, "mean_absolute_difference_in_changes_between_members_as_percent_of_their_mean_size": 18.0}}}]}